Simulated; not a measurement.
{"formula": "YMg5Rh6", "space_group": "Cmmm", "property": "surface energy and work function", "of": {"face": "(0 0 1)", "terminations": ["3 Mg, with 3 Rh at 1.53 Å beneath it as cut", "3 Rh, with YMg2 at 1.64 Å beneath it as cut"]}, "method": {"name": "r²SCAN on a slab", "program": "dft", "known_error": "In our r²SCAN tests, work functions were 0.2 eV too low on average and up to 0.7 (37 faces of 16 crystals), and five elements' mean surface energies within 21% of measurement; compounds' are untested."}, "notes": ["The surface stress is rough: in our test on one face of a metal, it went from 0.8 to 1.9 N/m with the mesh and the thickness.", "The cut breaks 40.5 Mg–Rh (2.67 to 2.74 Å), 10.1 Rh–Rh (3.01 to 3.07 Å), 6.8 Mg–Mg (3.16 Å) and 3.4 Y–Mg (3.16 Å) bonds per nm², for the two new faces together.", "The slab's two sides differ, so its energy and stress are their means, and any pair of numbers is in the order of the terminations.", "The slab is bare and stoichiometric. A learned potential (PET-OMat) chose its cut and starting positions, from which r²SCAN relaxed it, with its middle held. A reconstruction may have been missed, and no other thickness was tried."], "values": {"mean_surface_energy_J_per_m2": 1.82, "work_function_eV": [3.06, 4.31], "mean_tensile_surface_stress_averaged_over_directions_N_per_m": 0.4, "outer_atoms_move_out_from_slab_middle_A": [{"Mg": -0.08}, {"Rh": -0.21}]}, "structure": {"cell": {"a": 4.447, "b": 13.326, "c": 6.322}, "sites": [["Y", "2a", 0, 0, 0], ["Mg", "2d", 0, 0, 0.5], ["Mg", "4i", 0, 0.3294, 0], ["Mg", "4j", 0, 0.3334, 0.5], ["Rh", "4l", 0, 0.5, 0.2623], ["Rh", "8n", 0, 0.1698, 0.2569]], "relaxed_in": "r²SCAN", "starting_structure": "a calculated one from the Alexandria database", "slab": {"atoms": 24, "thickness_A": 12.6, "surface_cell": {"a": 4.45, "b": 7.02, "gamma": 108.5}}}, "ground_state": {"method": "r²SCAN", "program": "dft", "energy_above_hull_meV_per_atom": 1, "magnetic_order": "none"}, "notes_on_the_results": {"notes": ["Another cut of this face gives 1.97 J/m²."]}, "run_times": {"this_property": ["The learned potential PET-OMat, first guess at the structure, which DFT may not use (12 atoms): 11 s on 4 vCPUs (AMD EPYC).", "The learned potential PET-OMat, screening and relaxations of candidate slabs, 3 runs (at most 112 atoms): from 30 s (1 face) to 4.9 min (14 faces) on 16 vCPUs (AMD EPYC), summing to 6.3 min.", "r²SCAN relaxation in a fixed cell, 5 runs (cell with vacuum): from 28 s (24 atoms, 54 k-points, 4 steps) to 74 s (48 atoms, 27 k-points, 4 steps) on 16 vCPUs (Intel Xeon), summing to 4.3 min.", "r²SCAN single point, 9 runs: from 24 s (12 atoms, 1,144 k-points) to 2.9 min (48 atoms, 65 k-points, cell with vacuum) on 16 vCPUs (Intel Xeon), summing to 10 min.", "Together these used 5.6 vCPU-hours.", "These runs were for 5 cuts of its faces together."]}}